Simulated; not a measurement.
{"formula": "MgRuGa", "space_group": "Cmcm", "property": "relaxed structure and formation energy", "method": {"name": "r²SCAN", "program": "dft", "known_error": "On alloys and other crystals with few anions or none in our tests, it missed measured formation enthalpies by 0.05 eV per atom and volumes by 1.5% on average. Its competing phases and elements may have used any of our builds. Put on one zero, their energies agreed within 0.13 meV per atom in nine of ten, but about one magnetic run in fifty ended in another state."}, "notes": ["A learned potential took the relaxation's first steps, and DFT finished it. No distortion of lower symmetry was looked for, except any that an order of spins or orbitals brings, so the crystal may be unstable against one.", "The hull is built from a list of measured and predicted phases of these elements, in the same method. Most of those were relaxed by a learned potential and then loosely by DFT, which in a few left the potential's cell as it was.", "In our tests the cohesive energies of 22 transition metals missed by 0.4 eV per atom on average, and a compound carries its elements' errors in proportion.", "The states at the Fermi level are averaged over about 0.1 eV.", "The formation energy is relative to hcp Mg, hcp Ru and α-Ga.", "Our list of phases has no other structure of this formula, so none was compared."], "structure": {"cell": {"a": 4.397, "b": 9.57, "c": 4.479}, "sites": [["Mg", "4c", 0, 0.0863, 0.25], ["Ru", "4c", 0, 0.7585, 0.25], ["Ga", "4c", 0, 0.3752, 0.25]], "relaxed_in": "r²SCAN", "before_relaxation": {"source": "a calculated one from the Open Quantum Materials Database", "space_group": "Cmcm", "cell": {"a": 4.438, "b": 9.662, "c": 4.512}, "sites": [["Mg", "4c", 0, 0.0858, 0.25], ["Ru", "4c", 0, 0.7597, 0.25], ["Ga", "4c", 0, 0.3759, 0.25]]}}, "values": {"formation_energy_eV_per_atom": -0.265, "energy_above_hull_meV_per_atom": 30, "cohesive_energy_eV_per_atom": 3.88, "band_gap_eV": 0.0, "states_at_fermi_level_per_eV_per_atom": 0.36, "unenhanced_sommerfeld_coefficient_mJ_per_K2_per_mol_of_atoms": 0.85, "density_g_per_cm3": 6.88, "volume_Å3_per_atom": 15.7, "magnetic_order": "none", "dimensions_of_bonding": 3, "is_polar": false, "nearest_neighbours_Å": {"Ru–Ga": 2.47, "Mg–Ru": 2.69}, "neighbours": {"Mg": "5 Ru (2 at 2.69, 2 at 2.75 and 1 at 3.14 Å), 7 Ga (1 at 2.76, 2 at 2.99 and 4 at 3.16 Å) and 2 Mg at 2.78 Å", "Ru": "4 Ga (2 at 2.47 and 2 at 2.58 Å), 5 Mg (2 at 2.69, 2 at 2.75 and 1 at 3.14 Å) and 4 Ru at 3.14 Å", "Ga": "4 Ru (2 at 2.47 and 2 at 2.58 Å) and 7 Mg (1 at 2.76, 2 at 2.99 and 4 at 3.16 Å)"}, "shortest_distances_of_other_pairs_Å": {"Ga–Ga": 3.27}, "lowest_mixture_of_other_formulas": [{"formula": "MgRuGa2", "space_group": "P2_1/c", "share_of_atoms": 0.444, "formation_energy_eV_per_atom": -0.373, "structure_is_by_analogy": true}, {"formula": "Mg3Ru2", "space_group": "P4_132", "share_of_atoms": 0.278, "formation_energy_eV_per_atom": -0.138, "structure_is_from": "the Materials Project"}, {"formula": "MgRu2Ga2", "space_group": "P4/mbm", "share_of_atoms": 0.278, "formation_energy_eV_per_atom": -0.324, "structure_is_from": "OQMD"}], "energy_above_that_mixture_meV_per_atom": 30}, "notes_on_the_results": {"notes": ["The relaxed crystal is itself among the listed phases, one from OQMD.", "No lower state came from starting with parallel spins."]}, "run_times": {"relaxation_and_ground_state": ["The learned potential PET-MAD, first guess at the structure, which DFT may not use (6 atoms): 8 s on 4 vCPUs (AMD EPYC).", "r²SCAN single point, 5 runs (6 atoms): from 4 s (320 k-points, light settings) to 38 s (972 k-points) on 4 vCPUs, summing to 76 s.", "r²SCAN relaxation, 2 runs (6 atoms): 9 s (384 k-points, 7 steps) and 82 s (972 k-points, 6 steps) on 4 vCPUs.", "r²SCAN single point with band energies (6 atoms, 480 k-points, bands at 382 k-points): 28 s on 4 vCPUs (Intel Xeon 6975P-C).", "Together these used 14 vCPU-minutes."]}}